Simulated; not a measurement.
{"formula": "Ag3Au4Al2", "space_group": "C2/m", "property": "electric field gradients and quadrupole couplings", "method": {"name": "r²SCAN", "program": "dft", "known_error": "These runs use's own PAW data, which differ from the ground state's."}, "notes": ["The gradients are for atoms at rest. Vzz is the tensor's principal value of largest size. A coupling is the size of eQVzz/h, for the isotope's tabulated quadrupole moment Q (Stone, IAEA, INDC(NDS)-0833, 2021). A site's number counts its element's sites in the structure's order.", "Spin–orbit coupling is left out, which can move the gradients at and beside Au. In our tests it moved some heavy elements' by next to nothing, and Bi's in Bi₂Se₃ by over half."], "caution": "Some of these results are doubtful; see the notes after them.", "structure": {"cell": {"a": 9.586, "b": 3.523, "c": 9.447, "beta": 107.18}, "sites": [["Ag", "2a", 0, 0, 0], ["Ag", "4i", 0.3417, 0, 0.4477], ["Au", "4i", 0.0147, 0, 0.3131], ["Au", "4i", 0.3103, 0, 0.1204], ["Al", "4i", 0.3239, 0, 0.7656]], "relaxed_in": "r²SCAN", "starting_structure": "a calculated one from the Alexandria database"}, "values": {"sites": {"Ag1": {"Vzz_1e21_V_per_m2": 7.0, "asymmetry": 0.48}, "Ag2": {"Vzz_1e21_V_per_m2": 2.4, "asymmetry": 0.47}, "Au1": {"Vzz_1e21_V_per_m2": -8.86, "asymmetry": 0.16, "Vzz_axis": "at 83° to its shortest bond (to Al)", "isotope": "197Au", "quadrupole_coupling_size_MHz": 117, "highest_NQR_line_MHz": 58.8}, "Au2": {"Vzz_1e21_V_per_m2": -10.1, "asymmetry": 0.25, "Vzz_axis": "at 89° to its shortest bond (to Al)", "isotope": "197Au", "quadrupole_coupling_size_MHz": 133, "highest_NQR_line_MHz": 67.3}, "Al": {"Vzz_1e21_V_per_m2": 2.08, "asymmetry": 0.12, "isotope": "27Al", "quadrupole_coupling_size_MHz": 7.37, "highest_NQR_line_MHz": 2.21}}}, "ground_state": {"method": "r²SCAN", "program": "dft", "energy_above_hull_meV_per_atom": 54, "magnetic_order": "none"}, "notes_on_the_results": {"notes": ["By Löwdin's projections in the DFT code, Au1's d orbitals hold 9.70 electrons, and dxy + dx²−y² − (dxz + dyz)/2 − dz² is −0.04, with z along the axis of Vzz; Au2's d orbitals hold 9.68 electrons, and dxy + dx²−y² − (dxz + dyz)/2 − dz² is −0.03, with z along the axis of Vzz. These counts move charge from anions to cations, so they compare only between sites with like neighbours, and to about 0.03 electron. A positive imbalance makes Vzz more positive, but uneven p orbitals, which aren't counted, often outweigh it.", "The gradient at Au1 and Au2 is less sure than the known error says. Those of linear gold(I) were 11 to 38% too small, and those of square-planar gold(III) up to 1.9 mm/s off, most of all where the measured one is near zero.", "At Ag1, Ag2 and Al, a coarser mesh of k-points may change the gradient by up to a quarter, or by 0.04 × 10²¹ V/m² where it is small."]}, "run_times": {"this_property": ["r²SCAN single point with electric field gradients (9 atoms, 3,072 k-points): 40 s on 16 vCPUs (Intel Xeon).", "r²SCAN single point with electric field gradients on a coarser k-mesh as a check (9 atoms, 1,296 k-points): 3.6 min on 4 vCPUs (Intel Xeon).", "r²SCAN single point (9 atoms, 675 k-points): 12 s on 16 vCPUs (AMD EPYC).", "Together these used 28 vCPU-minutes."]}}